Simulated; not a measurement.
{"formula": "HgGa4P4Se", "space_group": "R3m", "property": "surface energy and band edges", "of": {"face": "(1 0 -1 4)", "terminations": ["GaP, with Ga at 0.60 Å beneath it as cut", "P, with Hg at 0.13 Å beneath it as cut"]}, "method": {"name": "r²SCAN on a slab", "program": "dft"}, "notes": ["The cut breaks 9.0 Ga–P (2.37 to 2.38 Å) and 3.0 Hg–Se (2.68 Å) bonds per nm², for the two new faces together.", "The slab's two sides differ, so its energy and stress are their means, and any pair of numbers is in the order of the terminations.", "The slab is bare and stoichiometric. A learned potential (PET-OMat) chose its cut.", "The values leave out spin–orbit coupling.", "The remaining notes are on the crystal's structure and ground state.", "With spin–orbit coupling a gap in r²SCAN is usually too narrow, so it needn't be nearer the real one than the gap without."], "caution": "Some of these results are doubtful; see the notes after them.", "values": {"mean_surface_energy_J_per_m2": null, "ionisation_energy_eV": null, "electron_affinity_eV": null}, "structure": {"cell": {"a": 3.904, "c": 49.27}, "sites": [["Hg", "3a", 0, 0, 0], ["Ga", "3a", 0, 0, 0.1919], ["Ga", "3a", 0, 0, 0.398], ["Ga", "3a", 0, 0, 0.5885], ["Ga", "3a", 0, 0, 0.795], ["P", "3a", 0, 0, 0.0494], ["P", "3a", 0, 0, 0.2399], ["P", "3a", 0, 0, 0.4461], ["P", "3a", 0, 0, 0.843], ["Se", "3a", 0, 0, 0.6374]], "relaxed_in": "r²SCAN", "starting_structure": "a calculated one, made by putting other elements into a structure from the Materials Project or the Crystallography Open Database and relaxing it with the learned potential PET-OMat", "slab": {"atoms": 120, "thickness_A": 19.6, "surface_cell": {"a": 7.81, "b": 17.03, "gamma": 90.0}}}, "ground_state": {"method": "r²SCAN", "program": "dft", "energy_above_hull_meV_per_atom": 29, "magnetic_order": "none"}, "notes_on_the_results": {"notes": ["As cut, the slab has an electric field inside, from a polar cut or from charge that passes between its sides, and it wasn't relaxed. Another termination of this face needn't have one. Such a field tilts a slab's levels, and makes its energy depend on its thickness. So its figures are unreliable, and none is given as a value.", "The remaining notes are on the crystal's structure and ground state.", "Without spin–orbit coupling, a narrow gap in r²SCAN of a compound of Sb, Te, Hg or Tl can be too wide as well as too narrow."], "on_the_method": {"known_error": "None applies, since it gives no value."}}, "run_times": {"this_property": ["The learned potential PET-OMat, first guess at the structure, which DFT may not use (10 atoms): 12 s on 4 vCPUs (AMD EPYC).", "The learned potential PET-OMat, screening and relaxations of candidate slabs, 4 runs (at most 128 atoms): from 25 s (1 face) to 6.0 min (15 faces) on 16 vCPUs (AMD EPYC), summing to 11 min.", "r²SCAN relaxation in a fixed cell, 5 runs (cell with vacuum): from 36 s (20 atoms, 15 k-points, 10 steps) to 3.5 min (40 atoms, 60 k-points, 7 steps) on 16 vCPUs (AMD EPYC), summing to 6.8 min.", "r²SCAN single point, 17 runs: from 34 s (40 atoms, 18 k-points, cell with vacuum) to 11 min (120 atoms, 28 k-points, cell with vacuum) on 16 vCPUs (AMD EPYC), summing to 58 min.", "r²SCAN single point, 6 runs: from 20 s (10 atoms, 78 k-points) to 46 s (20 atoms, 48 k-points) on 4 vCPUs (AMD EPYC), summing to 3.5 min.", "r²SCAN single point with band energies (90 atoms, 6 k-points, bands at 17 k-points, cell with vacuum): 3.8 min on 16 vCPUs (AMD EPYC).", "r²SCAN single point with band energies, 2 runs (10 atoms, bands at 1 k-point): 9 s (49 k-points) and 11 s (100 k-points) on 4 vCPUs (AMD EPYC).", "HSE06 single point with band energies (10 atoms, 100 k-points, bands at 2 k-points): 48 s on 16 vCPUs (AMD EPYC).", "HSE06 single point, 2 runs (cell with vacuum): 6.7 min (20 atoms, 18 k-points) and 25 min (60 atoms, 2 k-points) on 16 vCPUs (AMD EPYC).", "Together these used 30 vCPU-hours.", "These runs were for 6 cuts of its faces together."]}}